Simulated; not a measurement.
{"formula": "BiSnO2F", "space_group": "P2_1/m", "property": "spin–orbit splittings at the band edges", "method": {"name": "r²SCAN with spin–orbit coupling", "program": "dft", "known_error": "In our tests on 11 semiconductors with no atom heavier than tellurium, r²SCAN's split-off energies were typically 5% under the measured ones (in Carrier and Wei, arXiv:cond-mat/0403409), while its gaps are usually too narrow, and its spin splittings have had only one test against measurement (Sakano et al., arXiv:1205.3005)."}, "notes": ["The bands, and so the gap, were made self-consistent with spin–orbit coupling, with no atom moved.", "The crystal has an inversion, which with time reversal keeps every level twofold, so no band's spins are split.", "Coordinates of k are in the reciprocal axes of the conventional cell.", "The remaining notes are on the crystal's structure and ground state.", "With spin–orbit coupling a gap in r²SCAN is usually too narrow, so it needn't be nearer the real one than the gap without."], "caution": "The crystal's structure or ground state is in some doubt; see the notes after the results.", "values": {"r²SCAN_gap_without_the_coupling_eV": 2.14, "r²SCAN_gap_with_the_coupling_eV": 1.76, "valence_top_at": "zone-boundary point k = (0, 0, 0.5)", "conduction_bottom_at": "near k = (0.33, 0, −0.46)", "valence_spin_splitting_meV": 0, "valence_spin_splitting_coefficient_α_eV_Å": 0, "conduction_spin_splitting_meV": 0, "conduction_spin_splitting_coefficient_α_eV_Å": 0}, "structure": {"cell": {"a": 5.821, "b": 3.78, "c": 10.124, "beta": 130.1}, "sites": [["Bi", "2e", 0.1598, 0.25, 0.3802], ["Sn", "2e", 0.6696, 0.25, 0.8677], ["O", "2e", 0.1197, 0.25, 0.1202], ["O", "2e", 0.6187, 0.25, 0.6297], ["F", "2e", 0.81, 0.25, 0.4586]], "relaxed_in": "r²SCAN", "starting_structure": "a calculated one from the Alexandria database"}, "ground_state": {"method": "r²SCAN", "program": "dft", "energy_above_hull_meV_per_atom": 152, "magnetic_order": "none"}, "notes_on_the_results": {"notes": ["Without the coupling, neither edge is a threefold level that lies clear of the other bands, so no split-off energy is given.", "The remaining notes are on the crystal's structure and ground state.", "The crystal's relaxation moved far from the starting structure.", "Without spin–orbit coupling, a wide gap in r²SCAN of an oxide of Bi is typically within about 10% of the measured edge of absorption."]}, "run_times": {"this_property": ["r²SCAN+SOC single point with band energies (10 atoms, 60 k-points, with a search for the band edges over many further k-points): 9 s on 16 vCPUs (AMD EPYC)."]}}